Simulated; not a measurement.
{"formula": "Y2Ni3RhGe4", "space_group": "P-4m2", "property": "plasma frequency and Fermi velocity", "method": {"name": "r²SCAN", "program": "The DFT code and BoltzTraP2 26.3.1", "known_error": "In our tests on 28 metals, its plasma frequencies missed the measured ones by 13% in the median and were mostly too high, most of all in the magnets Fe and FeSn, at 1.7 and 2.6 times the measured."}, "notes": ["BoltzTraP2 interpolated the bands from 7854 irreducible k-points. The sums over the Fermi surface are at 300 K, without spin–orbit coupling. The plasma frequency is Drude's, unscreened. All electrons are taken to have one mean free path λ, which isn't calculated. Correlations that make electrons heavier are left out.", "These are the figures of the magnetic order that is given, and can change much with that order."], "caution": "The crystal's structure or ground state is in some doubt; see the notes after the results.", "values": {"plasma_frequency_eV": 3.55, "rms_fermi_velocity_1e5_m_per_s": 4.19, "resistivity_times_mean_free_path_1e-16_ohm_m2": 17.4, "lowest_plasma_frequency_eV": 2.87, "highest_plasma_frequency_eV": 3.85, "resistivity_times_mean_free_path_along_best_axis_1e-16_ohm_m2": 14.8, "resistivity_times_mean_free_path_along_worst_axis_1e-16_ohm_m2": 27.1}, "structure": {"cell": {"a": 4.056, "c": 9.793}, "sites": [["Y", "2g", 0, 0.5, 0.2561], ["Ni", "1a", 0, 0, 0], ["Ni", "2g", 0, 0.5, 0.6237], ["Rh", "1b", 0.5, 0.5, 0], ["Ge", "1c", 0.5, 0.5, 0.5], ["Ge", "1d", 0, 0, 0.5], ["Ge", "2g", 0, 0.5, 0.8615]], "relaxed_in": "r²SCAN", "starting_structure": "a calculated one from the Alexandria database"}, "ground_state": {"method": "r²SCAN", "program": "dft", "energy_above_hull_meV_per_atom": 7, "magnetic_order": "antiferromagnetic", "kind_of_order_is_decided_in_this_method": false}, "notes_on_the_results": {"notes": ["The plasma frequency is 3.85 eV in the ab plane and 2.87 along c, with a root mean square of 3.55. On their own k-mesh, these sums have 0.44 states per eV and atom at the Fermi level.", "The resistivity times λ is 14.8 × 10⁻¹⁶ Ω m² in the ab plane and 27.1 along c, with a harmonic mean of 17.4.", "The remaining notes are on the crystal's structure and ground state.", "The magnetic order is undecided, since the lowest states are too close to rank with confidence. DFT often gives a metal weak moments that the real one lacks, so this one's may not be real."]}, "run_times": {"this_property": ["r²SCAN single point with band energies, 43 runs (20 atoms, 288 k-points, spin-polarised): from 44 s (bands at 32 k-points) to 4.4 min (bands at 361 k-points) on 16 vCPUs (AMD EPYC), summing to 2.4 h.", "BoltzTraP2, band interpolation and Boltzmann transport, 6 runs (20 atoms, 20 bands): from 4 s (32 irreducible k-points) to 85 s (2,890 irreducible k-points) on 4 vCPUs (AMD EPYC), summing to 2.0 min.", "BoltzTraP2, band interpolation and Boltzmann transport (20 atoms, 20 bands, 7,854 irreducible k-points): 5.5 min on 32 vCPUs (AMD EPYC).", "Together these used 42 vCPU-hours."]}}